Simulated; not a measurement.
{"material": "amorphous Si₀.₇Ti₀.₃O₂ on 4H-SiC", "family": "amorphous insulators on GaN and silicon carbide", "design": {"channel": "4H-SiC", "host": "Si", "guest": "Ti", "share": 0.3, "nitrogen": 0}, "what": "one periodic stack of amorphous Si₀.₇Ti₀.₃O₂ and 4H-SiC(0001), with two interfaces", "formula": "Ti10C120H24O80Si144", "method": "Quenched from the melt with the learned potential PET-MAD, and partly relaxed in r²SCAN with the channel's inner planes held. The barriers use this stack's line-up, HSE06 edges for the channel, and dielectric-dependent PBE0 edges for the vibrating glass. The channel is two mirrored halves, whose backs are capped with hydrogen and face each other across a gap.", "check_against_measurements": {"summary": "Barriers for holes were compared with 18 photoemission values from three groups, mostly of simple oxides on GaN. A change of insulator within one group's values was 0.63 eV off, against 1.03 eV for predicting no change, but among the metal oxides alone it was hardly better than predicting no change. Barriers for electrons failed the same check (1.6 eV off, no better than no change), and oxynitrides, the interface's own dipole and the other properties are unchecked.", "properties": {"barrier for holes": {"bar": "missed, with an error in a change of 0.63 eV, where 0.5 was allowed and predicting no change gives 1.03", "least_change_taken_as_resolved": "0.65 eV"}}, "failed": {"barrier for electrons": "an error in a change of 1.63 eV, against a bar of 0.50 and 1.60 for predicting no change"}}, "known_limit": "Against 12 measured cases on GaN and SiC, ten of this method's conduction edges were within about 0.8 eV, as often high as low. MgO's was about 3 eV too low, and that of an oxide of Al and Ti 1.5 eV too high. So a change in the barrier for electrons between insulators was no better than predicting none.", "caveats": ["By our own rule, a cell is partly crystallised if its cations' strongest Bragg peak is over half a perfect crystal's. Glassy ones have 0.15 to 0.4 of it, and some lie between.", "The hybrid's gaps of these glasses can miss those of real films by about 2 eV either way. Silica's is 9.9 eV against a measured 8.9 (Afanas'ev and Stesmans, 2000), and MgO's barriers on GaN are 2.3 eV for holes and 0.1 for electrons, against a measured 1.2 and 2.8 (Supardan and colleagues, 2019)."], "against_photoemission": "This very pair wasn't compared. In the check's SiO₂ on 4H-SiC, the insulator's conduction edge over the channel's valence edge is 0.13 eV above one group's measured value, and the barrier for holes is 0.88 eV above one group's measured value. This design may miss by another amount.", "quench_ps": 13.8, "partly_crystallised": false, "strongest_bragg_peak_of_the_cations": 0.224, "barriers_ev": {"electrons": 1.346, "holes": 2.729}, "r2scan_gap_at_one_k_point_ev": 2.317, "largest_force_left_ev_angstrom": 0.064, "structure_from_learned_potential": {"lattice_angstrom": [[9.228, 5.328, 0.0], [-9.228, 5.328, 0.0], [0.0, 0.0, 45.993]], "sites_fractional": [["Si", 0.0024, 0.5001, 0.5965], ["Si", 0.1646, 0.8335, 0.5957], ["Si", 0.0004, 0.9989, 0.5951], ["Si", 0.1674, 0.334, 0.5963], ["Si", 0.3334, 0.6652, 0.5946], ["Si", 0.3349, 0.1687, 0.5966], ["Si", 0.4982, 0.4944, 0.5948], ["Si", 0.6586, 0.8281, 0.5979], ["Si", 0.5013, 0.0014, 0.5955], ["Si", 0.6633, 0.3304, 0.5971], ["Si", 0.8353, 0.6708, 0.596], ["Si", 0.8344, 0.1637, 0.5956], ["C", 0.1669, 0.6669, 0.5826], ["C", 0.333, 0.9999, 0.5829], ["C", 0.1665, 0.1672, 0.5827], ["C", 0.3332, 0.4986, 0.5816], ["C", 0.499, 0.8332, 0.582], ["C", 0.5006, 0.3315, 0.5814], ["C", 0.6649, 0.6653, 0.5834], ["C", 0.8292, 0.9939, 0.5831], ["C", 0.6688, 0.1673, 0.5825], ["C", 0.8332, 0.4998, 0.5842], ["C", 0.0004, 0.8335, 0.5807], ["C", 0.0003, 0.3327, 0.5827], ["Si", 0.1665, 0.6668, 0.5412], ["Si", 0.3331, 0.0001, 0.5414], ["Si", 0.1668, 0.1669, 0.5414], ["Si", 0.3331, 0.4994, 0.5408], ["Si", 0.5002, 0.8335, 0.541], ["Si", 0.5001, 0.3329, 0.5409], ["Si", 0.6665, 0.6669, 0.5415], ["Si", 0.8319, 0.9982, 0.5415], ["Si", 0.667, 0.1671, 0.5413], ["Si", 0.8332, 0.4999, 0.5419], ["Si", 0.0001, 0.8334, 0.5406], ["Si", 0.0001, 0.3333, 0.5413], ["C", 0.1667, 0.5, 0.5275], ["C", 0.3333, 0.8333, 0.5275], ["C", 0.1667, 1.0, 0.5275], ["C", 0.3333, 0.3333, 0.5275], ["C", 0.5, 0.6667, 0.5275], ["C", 0.5, 0.1667, 0.5275], ["C", 0.6667, 0.5, 0.5275], ["C", 0.8333, 0.8333, 0.5275], ["C", 0.6667, 1.0, 0.5275], ["C", 0.8333, 0.3333, 0.5275], ["C", 0.0, 0.6667, 0.5275], ["C", 0.0, 0.1667, 0.5275], ["Si", 0.1667, 0.5, 0.4863], ["Si", 0.3333, 0.8333, 0.4863], ["Si", 0.1667, 1.0, 0.4863], ["Si", 0.3333, 0.3333, 0.4863], ["Si", 0.5, 0.6667, 0.4863], ["Si", 0.5, 0.1667, 0.4863], ["Si", 0.6667, 0.5, 0.4863], ["Si", 0.8333, 0.8333, 0.4863], ["Si", 0.6667, 1.0, 0.4863], ["Si", 0.8333, 0.3333, 0.4863], ["Si", 0.0, 0.6667, 0.4863], ["Si", 0.0, 0.1667, 0.4863], ["C", 0.1667, 0.6667, 0.4726], ["C", 0.3333, 0.0, 0.4726], ["C", 0.1667, 0.1667, 0.4726], ["C", 0.3333, 0.5, 0.4726], ["C", 0.5, 0.8333, 0.4726], ["C", 0.5, 0.3333, 0.4726], ["C", 0.6667, 0.6667, 0.4726], ["C", 0.8333, 0.0, 0.4726], ["C", 0.6667, 0.1667, 0.4726], ["C", 0.8333, 0.5, 0.4726], ["C", 0.0, 0.8333, 0.4726], ["C", 0.0, 0.3333, 0.4726], ["Si", 0.1667, 0.6667, 0.4316], ["Si", 0.3333, 0.0, 0.4316], ["Si", 0.1667, 0.1667, 0.4316], ["Si", 0.3333, 0.5, 0.4316], ["Si", 0.5, 0.8333, 0.4316], ["Si", 0.5, 0.3333, 0.4316], ["Si", 0.6667, 0.6667, 0.4316], ["Si", 0.8333, 0.0, 0.4316], ["Si", 0.6667, 0.1667, 0.4316], ["Si", 0.8333, 0.5, 0.4316], ["Si", 0.0, 0.8333, 0.4316], ["Si", 0.0, 0.3333, 0.4316], ["C", 1.0, 0.5, 0.418], ["C", 0.1667, 0.8333, 0.418], ["C", 0.0, 0.0, 0.418], ["C", 0.1667, 0.3333, 0.418], ["C", 0.3333, 0.6667, 0.418], ["C", 0.3333, 0.1667, 0.418], ["C", 0.5, 0.5, 0.418], ["C", 0.6667, 0.8333, 0.418], ["C", 0.5, 1.0, 0.418], ["C", 0.6667, 0.3333, 0.418], ["C", 0.8333, 0.6667, 0.418], ["C", 0.8333, 0.1667, 0.418], ["Si", 1.0, 0.5, 0.3769], ["Si", 0.1667, 0.8333, 0.3769], ["Si", 0.0, 0.0, 0.3769], ["Si", 0.1667, 0.3333, 0.3769], ["Si", 0.3333, 0.6667, 0.3769], ["Si", 0.3333, 0.1667, 0.3769], ["Si", 0.5, 0.5, 0.3769], ["Si", 0.6667, 0.8333, 0.3769], ["Si", 0.5, 1.0, 0.3769], ["Si", 0.6667, 0.3333, 0.3769], ["Si", 0.8333, 0.6667, 0.3769], ["Si", 0.8333, 0.1667, 0.3769], ["C", 0.1667, 0.6667, 0.3631], ["C", 0.3333, 0.0, 0.3631], ["C", 0.1667, 0.1667, 0.3631], ["C", 0.3333, 0.5, 0.3631], ["C", 0.5, 0.8333, 0.3631], ["C", 0.5, 0.3333, 0.3631], ["C", 0.6667, 0.6667, 0.3631], ["C", 0.8333, 0.0, 0.3631], ["C", 0.6667, 0.1667, 0.3631], ["C", 0.8333, 0.5, 0.3631], ["C", 0.0, 0.8333, 0.3631], ["C", 0.0, 0.3333, 0.3631], ["H", 0.1667, 0.6667, 0.3399], ["H", 0.3333, 0.0, 0.3399], ["H", 0.1667, 0.1667, 0.3399], ["H", 0.3333, 0.5, 0.3399], ["H", 0.5, 0.8333, 0.3399], ["H", 0.5, 0.3333, 0.3399], ["H", 0.6667, 0.6667, 0.3399], ["H", 0.8333, 0.0, 0.3399], ["H", 0.6667, 0.1667, 0.3399], ["H", 0.8333, 0.5, 0.3399], ["H", 0.0, 0.8333, 0.3399], ["H", 0.0, 0.3333, 0.3399], ["Si", 0.0021, 0.5078, 0.9996], ["Si", 0.1659, 0.8361, 0.0006], ["Si", 0.9985, 0.007, 0.9996], ["Si", 0.1668, 0.3367, 0.0015], ["Si", 0.3311, 0.6713, 0.0008], ["Si", 0.3256, 0.1673, 0.001], ["Si", 0.4981, 0.504, 0.0016], ["Si", 0.6651, 0.8386, 0.9972], ["Si", 0.4977, 0.0055, 0.0002], ["Si", 0.6639, 0.3388, 0.0001], ["Si", 0.8291, 0.6678, 0.9998], ["Si", 0.8318, 0.1759, 0.0003], ["C", 0.1661, 0.6713, 0.0147], ["C", 0.3308, 0.0036, 0.014], ["C", 0.1634, 0.1688, 0.0151], ["C", 0.3324, 0.5048, 0.0139], ["C", 0.5001, 0.8383, 0.0125], ["C", 0.495, 0.3338, 0.0139], ["C", 0.6657, 0.6729, 0.0136], ["C", 0.8307, 0.0044, 0.0122], ["C", 0.6633, 0.1714, 0.0136], ["C", 0.8329, 0.5029, 0.0136], ["C", 0.9972, 0.8366, 0.012], ["C", 0.0011, 0.34, 0.0136], ["Si", 0.1664, 0.6673, 0.0551], ["Si", 0.333, 0.0007, 0.055], ["Si", 0.1661, 0.1667, 0.0555], ["Si", 0.3332, 0.5009, 0.055], ["Si", 0.5006, 0.8343, 0.0543], ["Si", 0.4991, 0.3329, 0.055], ["Si", 0.6668, 0.6685, 0.0546], ["Si", 0.8325, 0.0003, 0.0541], ["Si", 0.6659, 0.1676, 0.0547], ["Si", 0.8334, 0.5004, 0.0547], ["Si", 0.9992, 0.8337, 0.0542], ["Si", 0.0002, 0.3347, 0.0547], ["C", 0.1667, 0.5, 0.0683], ["C", 0.3333, 0.8333, 0.0683], ["C", 0.1667, 1.0, 0.0683], ["C", 0.3333, 0.3333, 0.0683], ["C", 0.5, 0.6667, 0.0683], ["C", 0.5, 0.1667, 0.0683], ["C", 0.6667, 0.5, 0.0683], ["C", 0.8333, 0.8333, 0.0683], ["C", 0.6667, 1.0, 0.0683], ["C", 0.8333, 0.3333, 0.0683], ["C", 0.0, 0.6667, 0.0683], ["C", 0.0, 0.1667, 0.0683], ["Si", 0.1667, 0.5, 0.1095], ["Si", 0.3333, 0.8333, 0.1095], ["Si", 0.1667, 1.0, 0.1095], ["Si", 0.3333, 0.3333, 0.1095], ["Si", 0.5, 0.6667, 0.1095], ["Si", 0.5, 0.1667, 0.1095], ["Si", 0.6667, 0.5, 0.1095], ["Si", 0.8333, 0.8333, 0.1095], ["Si", 0.6667, 1.0, 0.1095], ["Si", 0.8333, 0.3333, 0.1095], ["Si", 0.0, 0.6667, 0.1095], ["Si", 0.0, 0.1667, 0.1095], ["C", 0.1667, 0.6667, 0.1232], ["C", 0.3333, 0.0, 0.1232], ["C", 0.1667, 0.1667, 0.1232], ["C", 0.3333, 0.5, 0.1232], ["C", 0.5, 0.8333, 0.1232], ["C", 0.5, 0.3333, 0.1232], ["C", 0.6667, 0.6667, 0.1232], ["C", 0.8333, 0.0, 0.1232], ["C", 0.6667, 0.1667, 0.1232], ["C", 0.8333, 0.5, 0.1232], ["C", 0.0, 0.8333, 0.1232], ["C", 0.0, 0.3333, 0.1232], ["Si", 0.1667, 0.6667, 0.1642], ["Si", 0.3333, 0.0, 0.1642], ["Si", 0.1667, 0.1667, 0.1642], ["Si", 0.3333, 0.5, 0.1642], ["Si", 0.5, 0.8333, 0.1642], ["Si", 0.5, 0.3333, 0.1642], ["Si", 0.6667, 0.6667, 0.1642], ["Si", 0.8333, 0.0, 0.1642], ["Si", 0.6667, 0.1667, 0.1642], ["Si", 0.8333, 0.5, 0.1642], ["Si", 0.0, 0.8333, 0.1642], ["Si", 0.0, 0.3333, 0.1642], ["C", 1.0, 0.5, 0.1778], ["C", 0.1667, 0.8333, 0.1778], ["C", 0.0, 0.0, 0.1778], ["C", 0.1667, 0.3333, 0.1778], ["C", 0.3333, 0.6667, 0.1778], ["C", 0.3333, 0.1667, 0.1778], ["C", 0.5, 0.5, 0.1778], ["C", 0.6667, 0.8333, 0.1778], ["C", 0.5, 1.0, 0.1778], ["C", 0.6667, 0.3333, 0.1778], ["C", 0.8333, 0.6667, 0.1778], ["C", 0.8333, 0.1667, 0.1778], ["Si", 1.0, 0.5, 0.219], ["Si", 0.1667, 0.8333, 0.219], ["Si", 0.0, 0.0, 0.219], ["Si", 0.1667, 0.3333, 0.219], ["Si", 0.3333, 0.6667, 0.219], ["Si", 0.3333, 0.1667, 0.219], ["Si", 0.5, 0.5, 0.219], ["Si", 0.6667, 0.8333, 0.219], ["Si", 0.5, 1.0, 0.219], ["Si", 0.6667, 0.3333, 0.219], ["Si", 0.8333, 0.6667, 0.219], ["Si", 0.8333, 0.1667, 0.219], ["C", 0.1667, 0.6667, 0.2327], ["C", 0.3333, 0.0, 0.2327], ["C", 0.1667, 0.1667, 0.2327], ["C", 0.3333, 0.5, 0.2327], ["C", 0.5, 0.8333, 0.2327], ["C", 0.5, 0.3333, 0.2327], ["C", 0.6667, 0.6667, 0.2327], ["C", 0.8333, 0.0, 0.2327], ["C", 0.6667, 0.1667, 0.2327], ["C", 0.8333, 0.5, 0.2327], ["C", 0.0, 0.8333, 0.2327], ["C", 0.0, 0.3333, 0.2327], ["H", 0.1667, 0.6667, 0.256], ["H", 0.3333, 0.0, 0.256], ["H", 0.1667, 0.1667, 0.256], ["H", 0.3333, 0.5, 0.256], ["H", 0.5, 0.8333, 0.256], ["H", 0.5, 0.3333, 0.256], ["H", 0.6667, 0.6667, 0.256], ["H", 0.8333, 0.0, 0.256], ["H", 0.6667, 0.1667, 0.256], ["H", 0.8333, 0.5, 0.256], ["H", 0.0, 0.8333, 0.256], ["H", 0.0, 0.3333, 0.256], ["Si", 0.4215, 0.2233, 0.766], ["O", 0.8545, 0.7043, 0.6311], ["O", 0.1024, 0.359, 0.861], ["O", 0.1407, 0.8316, 0.6313], ["O", 0.2091, 0.5904, 0.9085], ["Si", 0.7821, 0.4957, 0.7015], ["Si", 0.5256, 0.4909, 0.8901], ["O", 0.0227, 0.5352, 0.9642], ["O", 0.0552, 0.0628, 0.8238], ["O", 0.3671, 0.4592, 0.8983], ["O", 0.2818, 0.8482, 0.9172], ["O", 0.7801, 0.9388, 0.8043], ["Ti", 0.2368, 0.706, 0.8258], ["O", 0.001, 0.3326, 0.9175], ["O", 0.9556, 0.8611, 0.7341], ["O", 0.7493, 0.618, 0.7154], ["Ti", 0.0463, 0.4251, 0.7173], ["O", 0.1638, 0.091, 0.7122], ["O", 0.7739, 0.5091, 0.8215], ["O", 0.8071, 0.3554, 0.7815], ["O", 0.5635, 0.3558, 0.7815], ["O", 0.3487, 0.1834, 0.6314], ["O", 0.6449, 0.3176, 0.6324], ["O", 0.177, 0.3226, 0.9663], ["O", 0.1574, 0.2022, 0.9157], ["Si", 0.0025, 0.8422, 0.6444], ["O", 0.4446, 0.6051, 0.6751], ["O", 0.436, 0.1504, 0.9158], ["O", 0.0154, 0.0346, 0.964], ["O", 0.4375, 0.0912, 0.6775], ["O", 0.1313, 0.5788, 0.6903], ["Si", 0.7729, 0.7622, 0.8781], ["Ti", 0.3598, 0.7605, 0.8871], ["Si", 0.0015, 0.5031, 0.6662], ["O", 0.8843, 0.5527, 0.6722], ["Si", 0.4501, 0.9728, 0.7835], ["O", 0.6277, 0.3682, 0.6902], ["Ti", 0.1677, 0.3778, 0.8975], ["O", 0.3127, 0.114, 0.8414], ["O", 0.7164, 0.3004, 0.9079], ["Si", 0.1316, 0.3729, 0.8256], ["O", 0.5108, 0.0041, 0.6306], ["Si", 0.9094, 0.2832, 0.7776], ["O", 0.7165, 0.8106, 0.7537], ["O", 0.2914, 0.1483, 0.964], ["Si", 0.4207, 0.0477, 0.8436], ["O", 0.8031, 0.6461, 0.9644], ["O", 0.9784, 0.2727, 0.8086], ["Si", 0.7232, 0.947, 0.7722], ["Si", 0.4748, 0.737, 0.6537], ["Si", 0.8941, 0.9269, 0.8251], ["O", 0.4869, 0.0162, 0.9645], ["Si", 0.6751, 0.8732, 0.9257], ["O", 0.506, 0.0675, 0.8134], ["Si", 0.2669, 0.2636, 0.7131], ["O", 0.0226, 0.5055, 0.6318], ["O", 0.0551, 0.662, 0.8361], ["O", 0.826, 0.2023, 0.9663], ["O", 0.2791, 0.1546, 0.7866], ["O", 0.1795, 0.3474, 0.632], ["Si", 0.2272, 0.1627, 0.819], ["O", 0.1932, 0.5311, 0.8113], ["Si", 0.9018, 0.6573, 0.8362], ["O", 0.3013, 0.8287, 0.7939], ["Si", 0.1556, 0.1776, 0.9495], ["O", 0.0404, 0.3886, 0.7559], ["Ti", 0.34, 0.435, 0.656], ["O", 0.3202, 0.671, 0.9652], ["O", 0.3378, 0.6597, 0.8561], ["O", 0.5188, 0.8013, 0.9093], ["O", 0.012, 0.8581, 0.6789], ["O", 0.4509, 0.8423, 0.6751], ["Ti", 0.5004, 0.2668, 0.6609], ["O", 0.9096, 0.029, 0.6925], ["O", 0.1801, 0.839, 0.9649], ["O", 0.8757, 0.4448, 0.7217], ["O", 0.3314, 0.8807, 0.8554], ["O", 0.828, 0.9044, 0.8579], ["O", 0.487, 0.4788, 0.6307], ["O", 0.6314, 0.5142, 0.9182], ["O", 0.5483, 0.1277, 0.8672], ["O", 0.0044, 0.9859, 0.6307], ["O", 0.7506, 0.0429, 0.918], ["Ti", 0.182, 0.6677, 0.9423], ["O", 0.8694, 0.6862, 0.8699], ["Si", 0.8008, 0.7221, 0.7441], ["O", 0.5121, 0.5036, 0.9664], ["O", 0.341, 0.6593, 0.6303], ["Si", 0.0057, 0.9588, 0.7047], ["O", 0.2545, 0.3252, 0.8229], ["O", 0.7966, 0.6099, 0.769], ["O", 0.6257, 0.8124, 0.634], ["O", 0.3845, 0.294, 0.7382], ["O", 0.8253, 0.1192, 0.7629], ["Si", 0.7366, 0.4578, 0.7875], ["Si", 0.5172, 0.0085, 0.6659], ["O", 0.1803, 0.3515, 0.7112], ["Ti", 0.8186, 0.2286, 0.9271], ["O", 0.9504, 0.3331, 0.6786], ["Si", 0.5638, 0.2416, 0.8916], ["O", 0.6632, 0.8432, 0.9614], ["O", 0.6072, 0.637, 0.871], ["O", 0.3572, 0.3108, 0.6815], ["O", 0.4434, 0.0837, 0.7596], ["O", 0.6796, 0.0873, 0.6794], ["O", 0.8462, 0.1527, 0.6307], ["O", 0.91, 0.7884, 0.8169], ["Si", 0.654, 0.5068, 0.9518], ["O", 0.5597, 0.9192, 0.7726], ["Ti", 0.3462, 0.0061, 0.9408], ["Ti", 0.8573, 0.137, 0.6694], ["O", 0.5293, 0.3555, 0.8753], ["O", 0.6584, 0.3637, 0.9646], ["O", 0.7751, 0.8125, 0.9116]]}, "structure_after_r2scan": {"lattice_angstrom": [[9.228, 5.328, 0.0], [-9.228, 5.328, 0.0], [0.0, 0.0, 45.993]], "sites_fractional": [["Si", 0.0031, 0.4982, 0.5965], ["Si", 0.1654, 0.8323, 0.5954], ["Si", 0.9999, 0.9969, 0.5953], ["Si", 0.1678, 0.333, 0.5957], ["Si", 0.3328, 0.6655, 0.594], ["Si", 0.3366, 0.171, 0.5974], ["Si", 0.5008, 0.4954, 0.5935], ["Si", 0.6572, 0.8234, 0.5973], ["Si", 0.5031, 0.9983, 0.5957], ["Si", 0.6638, 0.3284, 0.5968], ["Si", 0.8355, 0.6684, 0.5957], ["Si", 0.835, 0.1617, 0.5956], ["C", 0.1659, 0.6656, 0.5822], ["C", 0.3351, 0.0007, 0.5838], ["C", 0.1668, 0.1655, 0.5829], ["C", 0.3336, 0.4985, 0.5813], ["C", 0.4995, 0.8318, 0.5814], ["C", 0.5014, 0.3305, 0.5811], ["C", 0.6671, 0.6647, 0.5824], ["C", 0.8291, 0.9919, 0.5832], ["C", 0.6693, 0.1653, 0.5826], ["C", 0.8338, 0.498, 0.5842], ["C", 0.0008, 0.8326, 0.5807], ["C", 0.0003, 0.3313, 0.5825], ["Si", 0.1662, 0.6665, 0.5411], ["Si", 0.3336, 0.0005, 0.5418], ["Si", 0.1669, 0.1664, 0.5415], ["Si", 0.3331, 0.4994, 0.5407], ["Si", 0.5004, 0.8333, 0.5409], ["Si", 0.5002, 0.3323, 0.5408], ["Si", 0.6671, 0.6669, 0.5412], ["Si", 0.8318, 0.9976, 0.5416], ["Si", 0.6672, 0.1666, 0.5414], ["Si", 0.8332, 0.4994, 0.5419], ["Si", 0.0001, 0.8333, 0.5406], ["Si", 0.0, 0.333, 0.5413], ["C", 0.1667, 0.5, 0.5275], ["C", 0.3333, 0.8333, 0.5275], ["C", 0.1667, 1.0, 0.5275], ["C", 0.3333, 0.3333, 0.5275], ["C", 0.5, 0.6667, 0.5275], ["C", 0.5, 0.1667, 0.5275], ["C", 0.6667, 0.5, 0.5275], ["C", 0.8333, 0.8333, 0.5275], ["C", 0.6667, 1.0, 0.5275], ["C", 0.8333, 0.3333, 0.5275], ["C", 0.0, 0.6667, 0.5275], ["C", 0.0, 0.1667, 0.5275], ["Si", 0.1667, 0.5, 0.4863], ["Si", 0.3333, 0.8333, 0.4863], ["Si", 0.1667, 1.0, 0.4863], ["Si", 0.3333, 0.3333, 0.4863], ["Si", 0.5, 0.6667, 0.4863], ["Si", 0.5, 0.1667, 0.4863], ["Si", 0.6667, 0.5, 0.4863], ["Si", 0.8333, 0.8333, 0.4863], ["Si", 0.6667, 1.0, 0.4863], ["Si", 0.8333, 0.3333, 0.4863], ["Si", 0.0, 0.6667, 0.4863], ["Si", 0.0, 0.1667, 0.4863], ["C", 0.1667, 0.6667, 0.4726], ["C", 0.3333, 0.0, 0.4726], ["C", 0.1667, 0.1667, 0.4726], ["C", 0.3333, 0.5, 0.4726], ["C", 0.5, 0.8333, 0.4726], ["C", 0.5, 0.3333, 0.4726], ["C", 0.6667, 0.6667, 0.4726], ["C", 0.8333, 0.0, 0.4726], ["C", 0.6667, 0.1667, 0.4726], ["C", 0.8333, 0.5, 0.4726], ["C", 0.0, 0.8333, 0.4726], ["C", 0.0, 0.3333, 0.4726], ["Si", 0.1667, 0.6667, 0.4316], ["Si", 0.3333, 0.0, 0.4316], ["Si", 0.1667, 0.1667, 0.4316], ["Si", 0.3333, 0.5, 0.4316], ["Si", 0.5, 0.8333, 0.4316], ["Si", 0.5, 0.3333, 0.4316], ["Si", 0.6667, 0.6667, 0.4316], ["Si", 0.8333, 0.0, 0.4316], ["Si", 0.6667, 0.1667, 0.4316], ["Si", 0.8333, 0.5, 0.4316], ["Si", 0.0, 0.8333, 0.4316], ["Si", 0.0, 0.3333, 0.4316], ["C", 1.0, 0.5, 0.418], ["C", 0.1667, 0.8333, 0.418], ["C", 0.0, 0.0, 0.418], ["C", 0.1667, 0.3333, 0.418], ["C", 0.3333, 0.6667, 0.418], ["C", 0.3333, 0.1667, 0.418], ["C", 0.5, 0.5, 0.418], ["C", 0.6667, 0.8333, 0.418], ["C", 0.5, 1.0, 0.418], ["C", 0.6667, 0.3333, 0.418], ["C", 0.8333, 0.6667, 0.418], ["C", 0.8333, 0.1667, 0.418], ["Si", 1.0, 0.5, 0.3769], ["Si", 0.1667, 0.8333, 0.3769], ["Si", 0.0, 0.0, 0.3769], ["Si", 0.1667, 0.3333, 0.3769], ["Si", 0.3333, 0.6667, 0.3769], ["Si", 0.3333, 0.1667, 0.3769], ["Si", 0.5, 0.5, 0.3769], ["Si", 0.6667, 0.8333, 0.3769], ["Si", 0.5, 1.0, 0.3769], ["Si", 0.6667, 0.3333, 0.3769], ["Si", 0.8333, 0.6667, 0.3769], ["Si", 0.8333, 0.1667, 0.3769], ["C", 0.1667, 0.6667, 0.3631], ["C", 0.3333, 0.0, 0.3631], ["C", 0.1667, 0.1667, 0.3631], ["C", 0.3333, 0.5, 0.3631], ["C", 0.5, 0.8333, 0.3631], ["C", 0.5, 0.3333, 0.3631], ["C", 0.6667, 0.6667, 0.3631], ["C", 0.8333, 0.0, 0.3631], ["C", 0.6667, 0.1667, 0.3631], ["C", 0.8333, 0.5, 0.3631], ["C", 0.0, 0.8333, 0.3631], ["C", 0.0, 0.3333, 0.3631], ["H", 0.1667, 0.6667, 0.3399], ["H", 0.3333, 0.0, 0.3399], ["H", 0.1667, 0.1667, 0.3399], ["H", 0.3333, 0.5, 0.3399], ["H", 0.5, 0.8333, 0.3399], ["H", 0.5, 0.3333, 0.3399], ["H", 0.6667, 0.6667, 0.3399], ["H", 0.8333, 0.0, 0.3399], ["H", 0.6667, 0.1667, 0.3399], ["H", 0.8333, 0.5, 0.3399], ["H", 0.0, 0.8333, 0.3399], ["H", 0.0, 0.3333, 0.3399], ["Si", 0.0024, 0.5054, 0.9995], ["Si", 0.1664, 0.8339, 0.0001], ["Si", 0.9994, 0.005, 0.9996], ["Si", 0.1674, 0.3344, 0.0012], ["Si", 0.3322, 0.669, 0.0008], ["Si", 0.3274, 0.1658, 0.0011], ["Si", 0.4987, 0.5021, 0.0013], ["Si", 0.667, 0.8362, 0.9974], ["Si", 0.4989, 0.0034, 0.0001], ["Si", 0.6645, 0.3367, 0.0003], ["Si", 0.8292, 0.6654, 0.9998], ["Si", 0.8322, 0.1732, 0.0001], ["C", 0.1668, 0.6696, 0.0145], ["C", 0.3316, 0.0015, 0.0138], ["C", 0.1645, 0.1672, 0.0151], ["C", 0.3328, 0.5026, 0.0138], ["C", 0.5013, 0.8365, 0.0124], ["C", 0.4957, 0.3324, 0.014], ["C", 0.666, 0.671, 0.0136], ["C", 0.8317, 0.0028, 0.0123], ["C", 0.6642, 0.1696, 0.0136], ["C", 0.8338, 0.5014, 0.0136], ["C", 0.9978, 0.8348, 0.0118], ["C", 0.0015, 0.3376, 0.0133], ["Si", 0.1664, 0.667, 0.055], ["Si", 0.3331, 0.0002, 0.0548], ["Si", 0.1662, 0.1665, 0.0553], ["Si", 0.3333, 0.5004, 0.0549], ["Si", 0.5008, 0.8339, 0.0542], ["Si", 0.4989, 0.3325, 0.0549], ["Si", 0.6667, 0.6681, 0.0545], ["Si", 0.8328, 0.0, 0.054], ["Si", 0.666, 0.1673, 0.0547], ["Si", 0.8337, 0.5001, 0.0546], ["Si", 0.9993, 0.8333, 0.0541], ["Si", 0.0003, 0.3343, 0.0545], ["C", 0.1667, 0.5, 0.0683], ["C", 0.3333, 0.8333, 0.0683], ["C", 0.1667, 1.0, 0.0683], ["C", 0.3333, 0.3333, 0.0683], ["C", 0.5, 0.6667, 0.0683], ["C", 0.5, 0.1667, 0.0683], ["C", 0.6667, 0.5, 0.0683], ["C", 0.8333, 0.8333, 0.0683], ["C", 0.6667, 1.0, 0.0683], ["C", 0.8333, 0.3333, 0.0683], ["C", 0.0, 0.6667, 0.0683], ["C", 0.0, 0.1667, 0.0683], ["Si", 0.1667, 0.5, 0.1095], ["Si", 0.3333, 0.8333, 0.1095], ["Si", 0.1667, 1.0, 0.1095], ["Si", 0.3333, 0.3333, 0.1095], ["Si", 0.5, 0.6667, 0.1095], ["Si", 0.5, 0.1667, 0.1095], ["Si", 0.6667, 0.5, 0.1095], ["Si", 0.8333, 0.8333, 0.1095], ["Si", 0.6667, 1.0, 0.1095], ["Si", 0.8333, 0.3333, 0.1095], ["Si", 0.0, 0.6667, 0.1095], ["Si", 0.0, 0.1667, 0.1095], ["C", 0.1667, 0.6667, 0.1232], ["C", 0.3333, 0.0, 0.1232], ["C", 0.1667, 0.1667, 0.1232], ["C", 0.3333, 0.5, 0.1232], ["C", 0.5, 0.8333, 0.1232], ["C", 0.5, 0.3333, 0.1232], ["C", 0.6667, 0.6667, 0.1232], ["C", 0.8333, 0.0, 0.1232], ["C", 0.6667, 0.1667, 0.1232], ["C", 0.8333, 0.5, 0.1232], ["C", 0.0, 0.8333, 0.1232], ["C", 0.0, 0.3333, 0.1232], ["Si", 0.1667, 0.6667, 0.1642], ["Si", 0.3333, 0.0, 0.1642], ["Si", 0.1667, 0.1667, 0.1642], ["Si", 0.3333, 0.5, 0.1642], ["Si", 0.5, 0.8333, 0.1642], ["Si", 0.5, 0.3333, 0.1642], ["Si", 0.6667, 0.6667, 0.1642], ["Si", 0.8333, 0.0, 0.1642], ["Si", 0.6667, 0.1667, 0.1642], ["Si", 0.8333, 0.5, 0.1642], ["Si", 0.0, 0.8333, 0.1642], ["Si", 0.0, 0.3333, 0.1642], ["C", 1.0, 0.5, 0.1778], ["C", 0.1667, 0.8333, 0.1778], ["C", 0.0, 0.0, 0.1778], ["C", 0.1667, 0.3333, 0.1778], ["C", 0.3333, 0.6667, 0.1778], ["C", 0.3333, 0.1667, 0.1778], ["C", 0.5, 0.5, 0.1778], ["C", 0.6667, 0.8333, 0.1778], ["C", 0.5, 1.0, 0.1778], ["C", 0.6667, 0.3333, 0.1778], ["C", 0.8333, 0.6667, 0.1778], ["C", 0.8333, 0.1667, 0.1778], ["Si", 1.0, 0.5, 0.219], ["Si", 0.1667, 0.8333, 0.219], ["Si", 0.0, 0.0, 0.219], ["Si", 0.1667, 0.3333, 0.219], ["Si", 0.3333, 0.6667, 0.219], ["Si", 0.3333, 0.1667, 0.219], ["Si", 0.5, 0.5, 0.219], ["Si", 0.6667, 0.8333, 0.219], ["Si", 0.5, 1.0, 0.219], ["Si", 0.6667, 0.3333, 0.219], ["Si", 0.8333, 0.6667, 0.219], ["Si", 0.8333, 0.1667, 0.219], ["C", 0.1667, 0.6667, 0.2327], ["C", 0.3333, 0.0, 0.2327], ["C", 0.1667, 0.1667, 0.2327], ["C", 0.3333, 0.5, 0.2327], ["C", 0.5, 0.8333, 0.2327], ["C", 0.5, 0.3333, 0.2327], ["C", 0.6667, 0.6667, 0.2327], ["C", 0.8333, 0.0, 0.2327], ["C", 0.6667, 0.1667, 0.2327], ["C", 0.8333, 0.5, 0.2327], ["C", 0.0, 0.8333, 0.2327], ["C", 0.0, 0.3333, 0.2327], ["H", 0.1667, 0.6667, 0.256], ["H", 0.3333, 0.0, 0.256], ["H", 0.1667, 0.1667, 0.256], ["H", 0.3333, 0.5, 0.256], ["H", 0.5, 0.8333, 0.256], ["H", 0.5, 0.3333, 0.256], ["H", 0.6667, 0.6667, 0.256], ["H", 0.8333, 0.0, 0.256], ["H", 0.6667, 0.1667, 0.256], ["H", 0.8333, 0.5, 0.256], ["H", 0.0, 0.8333, 0.256], ["H", 0.0, 0.3333, 0.256], ["Si", 0.4361, 0.2079, 0.7668], ["O", 0.855, 0.6974, 0.6309], ["O", 0.1112, 0.3472, 0.8613], ["O", 0.1419, 0.8298, 0.6309], ["O", 0.218, 0.58, 0.909], ["Si", 0.7942, 0.4792, 0.7027], ["Si", 0.534, 0.4797, 0.8896], ["O", 0.0242, 0.5301, 0.9639], ["O", 0.0699, 0.0463, 0.8238], ["O", 0.3754, 0.4488, 0.8973], ["O", 0.2916, 0.8379, 0.9173], ["O", 0.7947, 0.9222, 0.8052], ["Ti", 0.2494, 0.6908, 0.8266], ["O", 0.0066, 0.326, 0.917], ["O", 0.9647, 0.8451, 0.7339], ["O", 0.7564, 0.5977, 0.7167], ["Ti", 0.0597, 0.4097, 0.7171], ["O", 0.1744, 0.0746, 0.7118], ["O", 0.7887, 0.4922, 0.8221], ["O", 0.8229, 0.3389, 0.782], ["O", 0.5808, 0.3414, 0.7812], ["O", 0.3507, 0.2007, 0.6326], ["O", 0.6449, 0.3096, 0.6321], ["O", 0.1795, 0.3191, 0.966], ["O", 0.1632, 0.1947, 0.916], ["Si", 0.002, 0.8353, 0.6442], ["O", 0.4215, 0.5721, 0.672], ["O", 0.436, 0.1391, 0.9151], ["O", 0.0181, 0.0315, 0.964], ["O", 0.4409, 0.0714, 0.677], ["O", 0.1409, 0.5638, 0.6901], ["Si", 0.7847, 0.7478, 0.8788], ["Ti", 0.3699, 0.7456, 0.8879], ["Si", 0.0102, 0.4915, 0.6663], ["O", 0.8925, 0.54, 0.6732], ["Si", 0.4643, 0.9574, 0.7844], ["O", 0.6417, 0.3457, 0.6916], ["Ti", 0.1759, 0.3691, 0.8979], ["O", 0.3262, 0.0991, 0.8424], ["O", 0.7202, 0.2896, 0.9089], ["Si", 0.1458, 0.3591, 0.8263], ["O", 0.5188, 0.9965, 0.6307], ["Si", 0.9256, 0.2675, 0.7777], ["O", 0.7291, 0.7932, 0.7549], ["O", 0.2954, 0.1456, 0.9641], ["Si", 0.4339, 0.0326, 0.8446], ["O", 0.8029, 0.6415, 0.9644], ["O", 0.9954, 0.2578, 0.8086], ["Si", 0.7379, 0.9311, 0.7732], ["Si", 0.4667, 0.7144, 0.6526], ["Si", 0.9091, 0.911, 0.826], ["O", 0.4895, 0.0114, 0.9643], ["Si", 0.6866, 0.8634, 0.926], ["O", 0.5195, 0.0514, 0.8144], ["Si", 0.2787, 0.2472, 0.7136], ["O", 0.0255, 0.4988, 0.6317], ["O", 0.0676, 0.6448, 0.8377], ["O", 0.8262, 0.1944, 0.9658], ["O", 0.296, 0.1415, 0.7878], ["O", 0.1807, 0.3418, 0.6316], ["Si", 0.2418, 0.1485, 0.8199], ["O", 0.2085, 0.5171, 0.8117], ["Si", 0.9138, 0.6398, 0.8375], ["O", 0.3152, 0.8129, 0.7945], ["Si", 0.1602, 0.1734, 0.95], ["O", 0.0553, 0.3728, 0.7558], ["Ti", 0.3435, 0.3992, 0.6533], ["O", 0.3236, 0.6669, 0.9651], ["O", 0.3507, 0.6464, 0.8565], ["O", 0.53, 0.7882, 0.9095], ["O", 0.0124, 0.8447, 0.6786], ["O", 0.4608, 0.8258, 0.6755], ["Ti", 0.5127, 0.252, 0.6628], ["O", 0.9195, 0.0204, 0.6932], ["O", 0.1814, 0.8339, 0.9643], ["O", 0.8894, 0.4292, 0.7223], ["O", 0.3434, 0.866, 0.856], ["O", 0.8451, 0.891, 0.8588], ["O", 0.4967, 0.4856, 0.629], ["O", 0.636, 0.5035, 0.9182], ["O", 0.5605, 0.1156, 0.8681], ["O", 0.0022, 0.9802, 0.6311], ["O", 0.7626, 0.0321, 0.9171], ["Ti", 0.1849, 0.6594, 0.9422], ["O", 0.8788, 0.6683, 0.871], ["Si", 0.8132, 0.7053, 0.745], ["O", 0.5131, 0.5005, 0.966], ["O", 0.3363, 0.6677, 0.6293], ["Si", 0.0132, 0.9461, 0.7049], ["O", 0.2681, 0.3103, 0.8242], ["O", 0.8157, 0.5952, 0.7696], ["O", 0.62, 0.7949, 0.6332], ["O", 0.3941, 0.2751, 0.7391], ["O", 0.8415, 0.1024, 0.7635], ["Si", 0.7534, 0.4421, 0.788], ["Si", 0.5241, 0.9904, 0.6659], ["O", 0.1886, 0.3316, 0.7111], ["Ti", 0.8248, 0.217, 0.9267], ["O", 0.9593, 0.3205, 0.6782], ["Si", 0.5692, 0.2295, 0.892], ["O", 0.6709, 0.839, 0.9615], ["O", 0.6193, 0.6262, 0.8705], ["O", 0.3756, 0.298, 0.6832], ["O", 0.457, 0.0675, 0.7604], ["O", 0.6872, 0.0736, 0.6792], ["O", 0.8499, 0.1493, 0.6307], ["O", 0.9234, 0.7713, 0.8181], ["Si", 0.6548, 0.5013, 0.952], ["O", 0.5751, 0.9052, 0.7736], ["Ti", 0.3473, 0.996, 0.9407], ["Ti", 0.8655, 0.1246, 0.6689], ["O", 0.5396, 0.3449, 0.8749], ["O", 0.6576, 0.3585, 0.9649], ["O", 0.7847, 0.7992, 0.9122]]}, "definitions": "The barrier for holes is the channel's valence edge less the insulator's, and that for electrons is the insulator's conduction edge less the channel's. By our own rule, the glass's valence edge passes over one filled level for every 20 anions, which in oxides usually puts it 0.2 to 0.7 eV under the highest, and with nitrogen can put it further. Its conduction edge passes over up to as many empty levels that are spread over fewer than ten atoms.", "run_times": ["r²SCAN and HSE06 on the channel's crystal (8 atoms): 8 s on 16 vCPUs (Intel Xeon).", "melt, quench and vibrations of the glass with PET-MAD, 6 runs (111 atoms): 951 to 2,157 s each on 4 vCPUs (AMD EPYC, Intel Xeon).", "r²SCAN relaxation of the glass in the DFT code, 6 runs (111 atoms): 108 to 285 s each on 16 vCPUs (AMD EPYC).", "levels of the glass in the DFT code, once with HSE06 and twice with dielectric-dependent PBE0, 6 runs (111 atoms): 272 to 908 s each on 16 vCPUs (AMD EPYC, Intel Xeon).", "melt and quench of the insulator on the channel with PET-MAD, 10 runs (282 atoms): 1,135 to 5,177 s each on 16 vCPUs (AMD EPYC).", "r²SCAN relaxation of the stack in the DFT code, 10 runs (378 atoms): 194 to 346 s each on 16 vCPUs (AMD EPYC, Intel Xeon)."]}